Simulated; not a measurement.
{"formula": "Ba3OSeS", "space_group": "P2_1/m", "property": "spin–orbit splittings at the band edges", "method": {"name": "r²SCAN with spin–orbit coupling", "program": "dft", "known_error": "In our tests on 11 semiconductors with no atom heavier than tellurium, r²SCAN's split-off energies were typically 5% under the measured ones (in Carrier and Wei, arXiv:cond-mat/0403409), while its gaps are usually too narrow, and its spin splittings have had only one test against measurement (Sakano et al., arXiv:1205.3005)."}, "notes": ["The bands, and so the gap, were made self-consistent with spin–orbit coupling, with no atom moved.", "The crystal has an inversion, which with time reversal keeps every level twofold, so no band's spins are split.", "Coordinates of k are in the reciprocal axes of the conventional cell.", "The remaining notes are on the crystal's structure and ground state.", "The gap in r²SCAN+rVV10 is typically 20 to 30% too narrow, by our tests."], "values": {"r²SCAN_gap_without_the_coupling_eV": 2.11, "r²SCAN_gap_with_the_coupling_eV": 2.05, "valence_top_at": "near k = (0, 0, 0.33)", "conduction_bottom_at": "Γ", "valence_spin_splitting_meV": 0, "valence_spin_splitting_coefficient_α_eV_Å": 0, "conduction_spin_splitting_meV": 0, "conduction_spin_splitting_coefficient_α_eV_Å": 0}, "structure": {"cell": {"a": 9.247, "b": 4.479, "c": 9.957, "beta": 101.39}, "sites": [["Ba", "2e", 0.0775, 0.25, 0.3385], ["Ba", "2e", 0.3289, 0.25, 0.986], ["Ba", "2e", 0.596, 0.25, 0.3416], ["O", "2e", 0.5929, 0.25, 0.1017], ["Se", "2e", 0.686, 0.25, 0.719], ["S", "2e", 0.1564, 0.25, 0.6499]], "relaxed_in": "r²SCAN+rVV10", "starting_structure": "a calculated one from the Alexandria database"}, "ground_state": {"method": "r²SCAN+rVV10", "program": "dft", "energy_above_hull_meV_per_atom": 104, "magnetic_order": "none"}, "notes_on_the_results": {"notes": ["Without the coupling, the valence edge at the zone-boundary point k = (0, 0, 0.5) has three levels within 197 meV. With it, the second pair of levels there lies 73 meV lower than the first, and the third 290 meV lower. The closest fit to one threefold level has a split-off energy of 203 meV. That doesn't count as a value, since without the coupling another level lies only 29 meV beyond them, and may be among those pairs.", "Without the coupling, the conduction edge isn't a threefold level that lies clear of the other bands, so it gets no split-off energy."]}, "run_times": {"this_property": ["r²SCAN single point, 2 runs (12 atoms): 11 s (30 k-points) and 21 s (100 k-points) on 4 vCPUs (AMD EPYC).", "r²SCAN single point with band energies (12 atoms, 30 k-points, bands at 68 k-points): 11 s on 16 vCPUs (AMD EPYC).", "r²SCAN single point with band energies (12 atoms, 30 k-points, bands at 15 k-points): 14 s on 4 vCPUs (AMD EPYC).", "r²SCAN+SOC single point with band energies (12 atoms, 30 k-points, with a search for the band edges over many further k-points): 16 s on 16 vCPUs (AMD EPYC).", "Together these used 10 vCPU-minutes."]}}